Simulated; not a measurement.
{"formula": "Ca6Pd3Pt", "space_group": "P2_1/m", "property": "electric field gradients and quadrupole couplings", "method": {"name": "r²SCAN", "program": "our DFT code", "known_error": "These runs use's own PAW data, which differ from the ground state's."}, "notes": ["The gradients are for atoms at rest. Vzz is the tensor's principal value of largest size. A coupling is the size of eQVzz/h, for the isotope's tabulated quadrupole moment Q (Stone, IAEA, INDC(NDS)-0833, 2021). A site's number counts its element's sites in the structure's order.", "Spin–orbit coupling is left out, which can move the gradients at and beside Pt. In our tests it moved some heavy elements' by next to nothing, and Bi's in Bi₂Se₃ by over half.", "We haven't compared a gradient at Pt with measurement, so the known error doesn't cover it."], "caution": "Some of these results are doubtful; see the notes after them.", "structure": {"cell": {"a": 10.666, "b": 4.227, "c": 12.604, "beta": 110.46}, "sites": [["Ca", "2e", 0.0221, 0.25, 0.3906], ["Ca", "2e", 0.0758, 0.25, 0.9105], ["Ca", "2e", 0.3988, 0.25, 0.5699], ["Ca", "2e", 0.6506, 0.25, 0.2011], ["Ca", "2e", 0.6523, 0.25, 0.8936], ["Ca", "2e", 0.751, 0.25, 0.6733], ["Pd", "2e", 0.144, 0.25, 0.1632], ["Pd", "2e", 0.4058, 0.25, 0.9686], ["Pd", "2e", 0.7996, 0.25, 0.4643], ["Pt", "2e", 0.4206, 0.25, 0.2951]], "relaxed_in": "r²SCAN", "starting_structure": "a calculated one from the Alexandria database"}, "values": {"sites": {"Ca1": {"Vzz_1e21_V_per_m2": 0.47, "asymmetry": 0.99, "isotope": "43Ca", "quadrupole_coupling_size_MHz": 0.467, "highest_NQR_line_MHz": 0.09}, "Ca2": {"Vzz_1e21_V_per_m2": -1.2, "asymmetry": 0.35, "isotope": "43Ca", "quadrupole_coupling_size_MHz": 1.19, "highest_NQR_line_MHz": 0.252}, "Ca3": {"Vzz_1e21_V_per_m2": 2.76, "asymmetry": 0.59, "isotope": "43Ca", "quadrupole_coupling_size_MHz": 2.72, "highest_NQR_line_MHz": 0.561}, "Ca4": {"Vzz_1e21_V_per_m2": -2.22, "asymmetry": 0.21, "isotope": "43Ca", "quadrupole_coupling_size_MHz": 2.19, "highest_NQR_line_MHz": 0.467}, "Ca5": {"Vzz_1e21_V_per_m2": 2.99, "asymmetry": 0.24, "isotope": "43Ca", "quadrupole_coupling_size_MHz": 2.95, "highest_NQR_line_MHz": 0.629}, "Ca6": {"Vzz_1e21_V_per_m2": 2.24, "asymmetry": 0.45, "isotope": "43Ca", "quadrupole_coupling_size_MHz": 2.21, "highest_NQR_line_MHz": 0.465}, "Pd1": {"Vzz_1e21_V_per_m2": -7.72, "asymmetry": 0.48, "isotope": "105Pd", "quadrupole_coupling_size_MHz": 123, "highest_NQR_line_MHz": 35.5}, "Pd2": {"Vzz_1e21_V_per_m2": 6.84, "asymmetry": 0.32, "isotope": "105Pd", "quadrupole_coupling_size_MHz": 109, "highest_NQR_line_MHz": 32.1}, "Pd3": {"Vzz_1e21_V_per_m2": 3.45, "asymmetry": 0.17, "isotope": "105Pd", "quadrupole_coupling_size_MHz": 55.1, "highest_NQR_line_MHz": 16.4}, "Pt": {"Vzz_1e21_V_per_m2": -18.2, "asymmetry": 0.75, "Vzz_axis": "at 14° to its shortest bond (to Pd)"}}}, "ground_state": {"method": "r²SCAN", "program": "our DFT code", "energy_above_hull_meV_per_atom": 77, "magnetic_order": "none"}, "notes_on_the_results": {"notes": ["By Löwdin's projections in our DFT code, Pt's d orbitals hold 9.24 electrons, and dxy + dx²−y² − (dxz + dyz)/2 − dz² is +0.02, with z along the axis of Vzz. These counts move charge from anions to cations, so they compare only between sites with like neighbours, and to about 0.03 electron. A positive imbalance makes Vzz more positive, but uneven p orbitals, which aren't counted, often outweigh it.", "The gradient at Pd1, Pd2, Pd3 and Pt is what is left of large parts that cancel. In our repeats of gradients over 0.3 × 10²¹ V/m² that passed our other checks, our DFT code's and VASP's sizes differed by over a quarter at 3 of 36 sites of Pd.", "At Ca1, Ca2, Ca3, Ca4, Ca5, Ca6, Pd1, Pd2 and Pd3, a coarser mesh of k-points may change the gradient by up to a quarter, or by 0.04 × 10²¹ V/m² where it is small.", "Where the asymmetry is near 1, Vzz's sign and axis say little."]}, "run_times": {"this_property": ["Our DFT code, r²SCAN single point with electric field gradients (20 atoms, 360 k-points): 45 s on 16 vCPUs (Intel Xeon).", "Our DFT code, r²SCAN single point with electric field gradients on a coarser k-mesh as a check (20 atoms, 168 k-points): 2.0 min on 4 vCPUs (Intel Xeon).", "Our DFT code, r²SCAN single point (20 atoms, 168 k-points): 46 s on 16 vCPUs (Intel Xeon).", "Together these used 32 vCPU-minutes."]}}